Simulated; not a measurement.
{"formula": "Y3Ga0.75Al0.25C", "space_group": "Pm-3m", "property": "random alloy", "of": {"alloy": "Y3Ga1-xAlxC", "x": 0.25}, "method": {"name": "r²SCAN on a special quasirandom cell of 80 atoms, at 0 K and without the entropy of mixing", "program": "The DFT code, and icet 4.0 for the arrangement", "known_error": "We have no test on such alloys, and in our tests on eight alloys of two metals, the mixing energy missed the measured or fitted one by 17 meV per atom on average, and by 48 in Cu–Au."}, "notes": ["In our tests two codes' mixing energies differed by up to 1.3 meV per atom, which here would be 0.03 eV in the interaction parameter.", "Neither end member was found to have moments, and the cell was calculated without spin.", "The cell holds only 4 Al atoms, so it is a rough stand-in for a random alloy.", "The distances are means over each shared site's 12 nearest atoms."], "values": {"mixing_energy_meV_per_atom": -4.3, "interaction_parameter_eV_per_shared_site": -0.116, "formation_energy_eV_per_atom": -0.591, "density_g_per_cm3": 4.9, "volume_Å3_per_atom": 22.9, "volume_above_vegards_law_percent": -0.4, "mean_nearest_neighbour_distances_Å": {"Y–Ga": 3.44, "Y–Al": 3.45}}, "structure": {"cell": {"a": 4.856}, "sites": [["Y", "3c", 0, 0.5, 0.5], [{"Ga": 0.75, "Al": 0.25}, "1a", 0, 0, 0], ["C", "1b", 0.5, 0.5, 0.5]], "relaxed_in": "r²SCAN", "starting_structure": "one between the relaxed Y3GaC and Y3AlC, both begun in the structure of Y3GaC, which is a calculated one from the Materials Project"}, "ground_state": {"method": "r²SCAN", "program": "dft", "energy_above_hull_meV_per_atom": 2}, "notes_on_the_results": {"notes": ["By a learned potential, Y3GaC would distort in this structure and gain 20 meV per atom. Its energy and volume leave that out, while the alloy's cell was free to distort, so the mixing energy may be too low, and the departure from Vegard's law may be the distortion's.", "Among measured and predicted phases the hull is of Y3GaC (Imma) and Y3AlC (Pm-3m), and lies 6 meV per atom below the end members in this structure, from which the mixing energy is taken.", "The mixing energy takes the end members on the cell's own k-points, and would be −4.2 meV per atom with them on their usual meshes. In our tests on small cells of metals, the k-points left errors of up to 4 meV per atom in the mixing energy.", "The structure is the supercell's average, in Y3GaC's symmetry, and the atoms lie up to 0.34 Å from its sites. A learned potential took the relaxation's first steps, and DFT finished it.", "The formation energy is relative to hcp Y (ferromagnetic in r²SCAN, unlike the real metal; the moments lower that metal by about 40 meV per Y atom), α-Ga, fcc Al and graphite."]}, "run_times": {"this_property": ["r²SCAN single point, 5 runs (5 atoms): from 7 s (250 k-points, light settings) to 13 s (250 k-points, spin-polarised, light settings) on 4 vCPUs (AMD EPYC), summing to 50 s.", "r²SCAN relaxation (5 atoms, 500 k-points, 4 steps): 10 s on 4 vCPUs (AMD EPYC).", "r²SCAN single point with band energies, 3 runs (5 atoms, 500 k-points): from 8 s (bands at 9 k-points) to 18 s (bands at 232 k-points) on 4 vCPUs (AMD EPYC), summing to 40 s.", "The learned potential PET-MAD, first guess at the structure, which DFT may not use (5 atoms): 18 s on 4 vCPUs (AMD EPYC).", "r²SCAN single point, 7 runs (5 atoms): from 4 s (7×7×7 k-mesh, light settings) to 27 s (960 k-points) on 4 vCPUs (AMD EPYC), summing to 83 s.", "r²SCAN single point (80 atoms, 60 k-points): 3.5 min on 16 vCPUs (AMD EPYC).", "r²SCAN relaxation (5 atoms, 500 k-points, 2 steps): 6 s on 4 vCPUs (AMD EPYC).", "r²SCAN relaxation (80 atoms, 3×3×3 k-mesh, 2 steps): 1.8 min on 16 vCPUs (AMD EPYC).", "r²SCAN single point with band energies, 4 runs (5 atoms, 500 k-points): from 5 s (bands at 9 k-points) to 8 s (bands at 232 k-points) on 4 vCPUs (AMD EPYC), summing to 26 s.", "The learned potential PET-MAD, relaxations of the shaken end members, with the choice of their supercell, 2 runs: 71 s (80 atoms) and 95 s (105 atoms) on 4 vCPUs (Intel Xeon).", "HSE06 single point with band energies, 2 runs (5 atoms, 128 k-points, bands at 2 k-points): 8 to 9 s each on 16 vCPUs (AMD EPYC).", "icet and the learned potential PET-MAD, search for a special quasirandom structure, and its relaxation to start DFT from (80 atoms): 44 s on 4 vCPUs (Intel Xeon).", "r²SCAN relaxation, unconverged (80 atoms, 3×3×3 k-mesh, 6 steps): 6.7 min on 16 vCPUs (AMD EPYC).", "Together these used 3.8 vCPU-hours.", "Its runs, timed or not, include those on its pure end members."]}}